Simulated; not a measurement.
{"formula": "Ti4HgGaN2", "space_group": "P-6m2", "property": "electric field gradients and quadrupole couplings", "method": {"name": "r²SCAN", "program": "dft", "known_error": "These runs use's own PAW data, which differ from the ground state's."}, "notes": ["The gradients are for atoms at rest. Vzz is the tensor's principal value of largest size. A coupling is the size of eQVzz/h, for the isotope's tabulated quadrupole moment Q (Stone, IAEA, INDC(NDS)-0833, 2021). A site's number counts its element's sites in the structure's order.", "Spin–orbit coupling is left out, which can move the gradients at and beside Hg. In our tests it moved some heavy elements' by next to nothing, and Bi's in Bi₂Se₃ by over half.", "We haven't compared a gradient at Hg with measurement, so the known error doesn't cover it."], "caution": "Some of these results are doubtful; see the notes after them.", "values": {"sites": {"Ti1": {"Vzz_1e21_V_per_m2": 0.89, "asymmetry": 0.0, "isotope": "49Ti", "quadrupole_coupling_size_MHz": 5.32, "highest_NQR_line_MHz": 1.14}, "Ti2": {"Vzz_1e21_V_per_m2": 1.99, "asymmetry": 0.0, "isotope": "49Ti", "quadrupole_coupling_size_MHz": 11.9, "highest_NQR_line_MHz": 2.54}, "Hg": {"Vzz_1e21_V_per_m2": -46.7, "asymmetry": 0.0, "Vzz_axis": "along c", "isotope": "201Hg", "quadrupole_coupling_size_MHz": 437, "highest_NQR_line_MHz": 219}, "Ga": {"Vzz_1e21_V_per_m2": -15.7, "asymmetry": 0.0, "isotope": "69Ga", "quadrupole_coupling_size_MHz": 64.8, "highest_NQR_line_MHz": 32.4}, "N": {"Vzz_1e21_V_per_m2": -0.04, "asymmetry": 0.0, "isotope": "14N", "quadrupole_coupling_size_MHz": 0.022, "highest_NQR_line_MHz": 0.016}}}, "structure": {"cell": {"a": 3.04, "c": 13.502}, "sites": [["Ti", "2g", 0, 0, 0.3409], ["Ti", "2h", "1/3", "2/3", 0.1747], ["Hg", "1a", 0, 0, 0], ["Ga", "1d", "1/3", "2/3", 0.5], ["N", "2i", "2/3", "1/3", 0.256]], "relaxed_in": "r²SCAN", "starting_structure": "a calculated one from the Open Quantum Materials Database"}, "ground_state": {"method": "r²SCAN", "program": "dft", "energy_above_hull_meV_per_atom": 4, "magnetic_order": "none"}, "notes_on_the_results": {"notes": ["At Ti1, Ti2, Ga and N, a coarser mesh of k-points may change the gradient by up to a quarter, or by 0.04 × 10²¹ V/m² where it is small."]}, "run_times": {"this_property": ["r²SCAN single point with electric field gradients (8 atoms, 4,374 k-points): 2.6 min on 4 vCPUs (Intel Xeon).", "r²SCAN single point with electric field gradients on a coarser k-mesh as a check (8 atoms, 2,205 k-points): 56 s on 4 vCPUs (Intel Xeon).", "Together these used 14 vCPU-minutes."]}}